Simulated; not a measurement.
{"formula": "MnMoO3(SeO3)·H2O", "space_group": "P-1", "property": "Bader charges", "method": {"name": "r²SCAN+U (U = 1.7 eV on Mn and 2.7 eV on Mo), with Bader's analysis of the density", "program": "our DFT code", "known_error": "In our tests on over 100 crystals, our DFT code's and VASP's mean charges of an element differed by 0.01 e in the median, and by about 0.3 e at most, in perchlorates, where our DFT code's match a calculation with all the electrons."}, "notes": ["Sites are numbered by element in the order of the structure's list, and are given only where an element's atoms differ by 0.05 e or more.", "A Bader charge is not an oxidation state: in a salt it's usually smaller, and in an alloy it also counts how the atoms share the space.", "Our own script averages the atoms' charges, and gives any maximum of the density on a bond between two like atoms of a non-metal or metalloid to those atoms.", "The remaining notes are on the crystal's structure and ground state.", "In our tests on oxides of divalent Mn or Ni, the gap in r²SCAN with a U was mostly too narrow, by up to 1.8 eV.", "r²SCAN+U can choose the wrong magnetic order, or give one to a crystal that really has none."], "values": {"mean_charges_e": {"Mn": 1.64, "Mo": 2.83, "H": 0.65, "Se": 2.09, "O": -1.12}, "charges_of_unlike_sites_e": {"O1": -0.96, "O2": -1.14, "O3": -1.15, "O4": -0.99, "O5": -1.17, "O6": -1.3, "O7": -1.15}, "mean_basin_volumes_Å3": {"Mn": 10.0, "Mo": 9.2, "H": 1.7, "Se": 15.5, "O": 15.0}}, "structure": {"cell": {"a": 5.012, "b": 6.766, "c": 9.058, "alpha": 91.84, "beta": 96.97, "gamma": 110.09}, "sites": [["Mn", "1a", 0, 0, 0], ["Mn", "1h", 0.5, 0.5, 0.5], ["Mo", "2i", 0.2049, 0.9072, 0.6034], ["H", "2i", 0.398, 0.3775, 0.1343], ["H", "2i", 0.4563, 0.7262, 0.9838], ["Se", "2i", 0.1474, 0.6909, 0.2444], ["O", "2i", 0.1462, 0.9682, 0.7804], ["O", "2i", 0.1574, 0.1873, 0.5086], ["O", "2i", 0.223, 0.7866, 0.0816], ["O", "2i", 0.2637, 0.668, 0.6084], ["O", "2i", 0.3386, 0.5322, 0.276], ["O", "2i", 0.3662, 0.2705, 0.0527], ["O", "2i", 0.3723, 0.9116, 0.3756]], "relaxed_in": "r²SCAN+U (U = 1.7 eV on Mn and 2.7 eV on Mo)", "starting_structure": "a calculated one from the Materials Project"}, "ground_state": {"method": "r²SCAN+U", "program": "our DFT code", "energy_above_hull_meV_per_atom": 0, "magnetic_order": "ferrimagnetic"}, "notes_on_the_results": {"notes": ["The remaining notes are on the crystal's structure and ground state.", "Its opposed Mn moments are equal, as in an antiferromagnet, and it counts as ferrimagnetic only because no symmetry relates their sites."]}, "run_times": {"this_property": ["Our DFT code, r²SCAN+U single point with Bader charges (24 atoms, 160 k-points, spin-polarised): 77 s on 16 vCPUs (AMD EPYC)."]}}